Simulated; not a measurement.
{"formula": "MgCdS2", "space_group": "Pmn2_1", "property": "electric field gradients and quadrupole couplings", "method": {"name": "r²SCAN", "program": "dft", "known_error": "In our tests on 74 crystals, 83 quadrupole couplings of various elements lay typically 10% from the measured ones, and within 25% four times in five, though small ones can be far off."}, "notes": ["The gradients are for atoms at rest. Vzz is the tensor's principal value of largest size. A coupling is the size of eQVzz/h, for the isotope's tabulated quadrupole moment Q (Stone, IAEA, INDC(NDS)-0833, 2021). A site's number counts its element's sites in the structure's order.", "The remaining notes are on the crystal's structure and ground state.", "The gap in r²SCAN is typically 20 to 30% too narrow, by our tests."], "caution": "Some of these results are doubtful; see the notes after them.", "values": {"sites": {"Mg": {"Vzz_1e21_V_per_m2": 1.09, "asymmetry": 0.24, "Vzz_axis": "at 52° to its shortest bond (to S)", "isotope": "25Mg", "quadrupole_coupling_size_MHz": 5.27, "highest_NQR_line_MHz": 1.56}, "Cd": {"Vzz_1e21_V_per_m2": -9.96, "asymmetry": 0.81}, "S1": {"Vzz_1e21_V_per_m2": 3.11, "asymmetry": 0.55, "isotope": "33S", "quadrupole_coupling_size_MHz": 5.23, "highest_NQR_line_MHz": 2.74}, "S2": {"Vzz_1e21_V_per_m2": 6.64, "asymmetry": 0.33, "isotope": "33S", "quadrupole_coupling_size_MHz": 11.1, "highest_NQR_line_MHz": 5.67}}}, "structure": {"cell": {"a": 3.721, "b": 7.253, "c": 6.53}, "sites": [["Mg", "2a", 0, 0.154, 0], ["Cd", "2a", 0, 0.618, 0.0509], ["S", "2a", 0, 0.6169, 0.6643], ["S", "2a", 0, 0.9059, 0.253]], "relaxed_in": "r²SCAN", "starting_structure": "a calculated one from the Alexandria database"}, "ground_state": {"method": "r²SCAN", "program": "dft", "energy_above_hull_meV_per_atom": 89, "magnetic_order": "none"}, "notes_on_the_results": {"notes": ["Where the asymmetry is near 1, Vzz's sign and axis say little.", "The remaining notes are on the crystal's structure and ground state.", "Another structure of this formula, one built by analogy in space group P-4m2, lies 71 meV per atom below the crystal."]}, "run_times": {"this_property": ["r²SCAN single point with electric field gradients (8 atoms, 224 k-points): 27 s on 4 vCPUs (Intel Xeon)."]}}